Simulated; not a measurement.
{"formula": "MnSnO4", "space_group": "I-4m2", "property": "Mössbauer parameters", "of": {"nucleus": "119Sn"}, "method": {"name": "r²SCAN", "program": "dft", "known_error": "In our tests its isomer shifts missed 27 measured ones by 0.12 mm/s on average, and its splittings were typically a quarter off, and too large for tin(II)."}, "notes": ["The parameters are for atoms at rest. Velocities are for the γ ray of 23.87 keV. They are calculated without the U, on the structure and in the magnetic order that r²SCAN+U gave. The splitting has the sign of eQVzz, for the excited level's tabulated quadrupole moment Q of −132 mb (Stone, IAEA, INDC(NDS)-0833, 2021).", "The hyperfine field rests on the calculated magnetic order, leaves out its orbital and dipolar parts, and isn't given as a value. At Sb in Pd₂MnSb it was 15% too large (Phys. Rev. C 13, OSTI 7362589).", "The isomer shift is against CaSnO₃ or SnO₂, from the density at the nucleus by a straight line that is fitted to the measured shifts of 27 sites. How well it ranks similar crystals hasn't been tested.", "Spin–orbit coupling is left out, which can move the gradients at and beside Sn. In our tests it moved some heavy elements' by next to nothing, and Bi's in Bi₂Se₃ by over half.", "The gradients are those of the magnetic state, whose order, uneven filling of the orbitals or slight distortion can give a site a gradient or an asymmetry that the structure's symmetry forbids.", "The remaining notes are on the crystal's structure and ground state.", "r²SCAN+U can choose the wrong magnetic order, or give one to a crystal that really has none."], "caution": "The crystal's structure or ground state is in some doubt; see the notes after the results.", "values": {"sites": {"Sn": {"isomer_shift_mm_per_s": 0.07, "quadrupole_splitting_mm_per_s": -0.11, "Vzz_1e21_V_per_m2": 1.33, "asymmetry": 0, "Vzz_axis": "along c (towards a neighbouring O)", "contact_hyperfine_field_T": null}}}, "structure": {"cell": {"a": 3.843, "c": 9.793}, "sites": [["Mn", "2a", 0, 0, 0], ["Sn", "2c", 0, 0.5, 0.25], ["O", "4e", 0, 0, 0.1922], ["O", "4f", 0, 0.5, 0.0362]], "relaxed_in": "r²SCAN+U (U = 1.7 eV on Mn)", "starting_structure": "a calculated one from the Alexandria database"}, "ground_state": {"method": "r²SCAN+U", "program": "dft", "energy_above_hull_meV_per_atom": 147, "magnetic_order": "ferromagnetic", "kind_of_order_is_decided_in_this_method": false}, "notes_on_the_results": {"notes": ["At Sn the calculation gives a contact hyperfine field of +20.4 T, counted as positive along the crystal's net spin moment.", "By Löwdin's projections, Sn's valence shell holds 0.80 s and 1.42 p electrons, of which the p orbital along the axis of Vzz holds 0.47 electrons, and the two across it 0.48 each on average. These counts move charge from anions to cations, so they compare only between sites with like neighbours, and to about 0.03 electron. In our tests an imbalance of under 0.2 electron followed the gradient poorly. In a few test crystals an s electron was worth about +3.6 mm/s of shift, and a p electron −0.4.", "The remaining notes are on the crystal's structure and ground state.", "The crystal lies 147 meV per atom above another structure of this formula, one from our own calculations in space group Pbcn.", "The magnetic order is undecided, since the lowest states are too close to rank with confidence.", "The electrons with a U may settle in several states, and this is the lowest that a search found in this cell.", "The crystal comes out as a metal with its U, which suits insulators: a U favours moments, and an order of charges or orbitals that would open a gap can be missed."]}, "run_times": {"this_property": ["r²SCAN single point, 3 runs (6 atoms, spin-polarised): from 15 s (147 k-points) to 44 s (512 k-points) on 4 vCPUs (Intel Xeon), summing to 99 s.", "r²SCAN single point with electric field gradients (6 atoms, 512 k-points, spin-polarised): 42 s on 4 vCPUs (Intel Xeon).", "Together these used 9.4 vCPU-minutes."]}}